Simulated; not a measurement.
{"formula": "Bi2NiInO6", "space_group": "Pc", "property": "Bader charges", "method": {"name": "r²SCAN+U (U = 2.4 eV on Ni), with Bader's analysis of the density", "program": "our DFT code", "known_error": "In our tests on over 100 crystals, our DFT code's and VASP's mean charges of an element differed by 0.01 e in the median, and by about 0.3 e at most, in perchlorates, where our DFT code's match a calculation with all the electrons."}, "notes": ["Sites are numbered by element in the order of the structure's list, and are given only where an element's atoms differ by 0.05 e or more.", "A Bader charge is not an oxidation state: in a salt it's usually smaller, and in an alloy it also counts how the atoms share the space.", "Our own script averages the atoms' charges, and gives any maximum of the density on a bond between two like atoms of a non-metal or metalloid to those atoms.", "The values leave out spin–orbit coupling.", "The remaining notes are on the crystal's structure and ground state.", "In our tests on oxides of divalent Mn or Ni, the gap in r²SCAN with a U was mostly too narrow, by up to 1.8 eV.", "r²SCAN+U can choose the wrong magnetic order, or give one to a crystal that really has none."], "values": {"mean_charges_e": {"Bi": 2.03, "Ni": 1.35, "In": 1.93, "O": -1.22}, "charges_of_unlike_sites_e": {"Bi1": 2.11, "Bi2": 1.95, "O1": -1.26, "O2": -1.24, "O3": -1.22, "O4": -1.22, "O5": -1.22, "O6": -1.19}, "mean_basin_volumes_Å3": {"Bi": 16.3, "Ni": 8.9, "In": 11.5, "O": 12.5}}, "structure": {"cell": {"a": 5.467, "b": 5.913, "c": 9.606, "beta": 124.46}, "sites": [["Bi", "2a", 0, 0.1953, 0], ["Bi", "2a", 0.4476, 0.2959, 0.4679], ["Ni", "2a", 0.714, 0.2549, 0.2253], ["In", "2a", 0.2167, 0.2475, 0.729], ["O", "2a", 0.0796, 0.0822, 0.2632], ["O", "2a", 0.3399, 0.4296, 0.1813], ["O", "2a", 0.4381, 0.0315, 0.6442], ["O", "2a", 0.6042, 0.3005, 0.9833], ["O", "2a", 0.8325, 0.1877, 0.4674], ["O", "2a", 0.9456, 0.4255, 0.7933]], "relaxed_in": "r²SCAN+U (U = 2.4 eV on Ni)", "starting_structure": "a calculated one from the Alexandria database"}, "ground_state": {"method": "r²SCAN+U", "program": "our DFT code", "energy_above_hull_meV_per_atom": 81, "magnetic_order": "antiferromagnetic"}, "notes_on_the_results": {"notes": ["The remaining notes are on the crystal's structure and ground state.", "The crystal's relaxation began in space group P2_1/c with 20 atoms in the primitive cell, and didn't keep that symmetry.", "Against the structure on which the magnetic orders were first compared, the lowest one's relaxation shifts atoms by up to 0.18 Å."]}, "run_times": {"this_property": ["Our DFT code, r²SCAN+U single point with Bader charges (40 atoms, 180 k-points, spin-polarised): 21 min on 16 vCPUs (AMD EPYC)."]}}